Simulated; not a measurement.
{"series": "Wet etching of Si(CH₃)F₂–OSiH₃, with 3 further water molecules", "what_changes": "the etchant", "about": "These values are gathered from the members' own records, and the series may have further members that aren't given here. A pair of members is compared in the methods that have both. The methods disagree on it if two put it in opposite orders, each by more than any stated margin, and it's otherwise too close to tell if one is within that margin. Signs are counted likewise. A percentage is null where the mean size is within the margin. Agreement between methods doesn't show that they're right.", "quantities": [{"quantity": "the free-energy barrier at 25 °C, in kJ/mol, as the largest rise from the separate reactants, their complex or an intermediate", "methods_and_checks": ["Each cluster is a free molecule, whose name gives the bond that breaks after a dash, or as atoms 1 and 2 of its SMILES, and one step's rate isn't a film's etch rate. The functionals' values are def2-TZVPD single points by PySCF 2.15.1, in SMD water unless another continuum is named, on B3LYP-D4's structures, which a learned potential proposed, and with B3LYP-D4's vibrations. Any CCSD(T) is Psi4 1.11's DLPNO, with MP2's correction to the basis limit and ωB97M-V's solvation. The separate reactants are the cluster alone, and the etchant with its waters, each at 1 mol/L but for water, which is pure. Every method's barrier is along the path whose top is the lowest found by ωB97M-V, though it may start from a minimum beside that path, and every method's highest free energy is on that same path, which needn't be the lowest by the other methods. These calculations missed their check against measurements. ωB97M-V's barriers are 13 kJ/mol (17%) off on average for molecules in water, and order 49 of 53 clearly different pairs rightly, but its differences are about as far off as the measured ones are large. Against films' etch rates it's 27 kJ/mol (30%) off for Si, Ge and their compounds, and 44 (54%) too low for metals' oxides. It orders only 24 of 35 clear pairs of films rightly, and wrongly makes nitride faster than silica in dilute HF, and Ge slower than Si in H₂O₂.", {"for": ["OH⁻", "H₃O⁺ (hydrolysis)", "water, helped by H₃PO₄"], "about": "Water's own path also runs in such a bath, so a barrier above water's doesn't mean that this etchant slows the step."}, {"for": ["H₃O⁺ (hydrolysis)"], "about": "H₃O⁺ has to stay beside the bond, and one of its own few waters attacks, so its barrier is probably higher than in a bath. "}, {"for": ["HF with H₃O⁺"], "about": "The etchant's parts start together, and the cost of bringing them together from a dilute bath is left out."}], "members": [{"member": "water", "note": "Associative.", "ωB97M-V": 73.8, "PBE0-D3(BJ)": 70.2, "r²SCAN-D4": 60.4, "LC-ωPBE-D3(BJ)": 70.4, "CCSD(T)": 86.1, "ωB97M-V in C-PCM": 84.9}, {"member": "OH⁻", "note": "Associative.", "ωB97M-V": 51.0, "PBE0-D3(BJ)": 43.3, "r²SCAN-D4": 40.5, "LC-ωPBE-D3(BJ)": 53.8, "CCSD(T)": 49.9, "ωB97M-V in C-PCM": 46.3}, {"member": "H₃O⁺ (hydrolysis)", "note": "Associative.", "PBE0-D3(BJ)": 96.3, "r²SCAN-D4": 89.4, "LC-ωPBE-D3(BJ)": 96.2, "CCSD(T)": 105.8, "ωB97M-V in C-PCM": 108.6}, {"member": "HF", "note": "Associative.", "ωB97M-V": 52.0, "PBE0-D3(BJ)": 56.0, "r²SCAN-D4": 48.7, "LC-ωPBE-D3(BJ)": 54.3, "CCSD(T)": 63.7, "ωB97M-V in C-PCM": 62.0}, {"member": "F⁻", "note": "Associative. Its record lists a doubt.", "ωB97M-V": 75.9, "PBE0-D3(BJ)": 75.5, "r²SCAN-D4": 65.7, "LC-ωPBE-D3(BJ)": 85.3, "CCSD(T)": 76.8, "ωB97M-V in C-PCM": 75.9}, {"member": "HF₂⁻", "note": "Associative. Its record lists a doubt.", "ωB97M-V": 58.9, "PBE0-D3(BJ)": 63.9, "r²SCAN-D4": 52.5, "LC-ωPBE-D3(BJ)": 70.1, "CCSD(T)": 66.0, "ωB97M-V in C-PCM": 61.7}, {"member": "HF with H₃O⁺", "note": "Associative. Its zero leaves out the coming together of HF and H₃O⁺ from a dilute bath, whose free energy is +21 kJ/mol by ωB97M-V at 1 mol/L, from three waters round each.", "ωB97M-V": 63.3, "PBE0-D3(BJ)": 70.6, "r²SCAN-D4": 63.9, "LC-ωPBE-D3(BJ)": 69.7, "ωB97M-V in C-PCM": 84.2}, {"member": "H₃PO₄", "note": "Associative.", "ωB97M-V": 68.4, "PBE0-D3(BJ)": 62.2, "r²SCAN-D4": 57.7, "LC-ωPBE-D3(BJ)": 64.8, "ωB97M-V in C-PCM": 71.2}, {"member": "water, helped by H₃PO₄", "note": "Associative.", "ωB97M-V": 61.1, "PBE0-D3(BJ)": 59.1, "r²SCAN-D4": 54.1, "LC-ωPBE-D3(BJ)": 58.4, "ωB97M-V in C-PCM": 62.9}]}, {"quantity": "the path's highest free energy above the separate reactants at 25 °C, in kJ/mol", "methods_and_checks": ["Each cluster is a free molecule, whose name gives the bond that breaks after a dash, or as atoms 1 and 2 of its SMILES, and one step's rate isn't a film's etch rate. The functionals' values are def2-TZVPD single points by PySCF 2.15.1, in SMD water unless another continuum is named, on B3LYP-D4's structures, which a learned potential proposed, and with B3LYP-D4's vibrations. Any CCSD(T) is Psi4 1.11's DLPNO, with MP2's correction to the basis limit and ωB97M-V's solvation. The separate reactants are the cluster alone, and the etchant with its waters, each at 1 mol/L but for water, which is pure. Every method's barrier is along the path whose top is the lowest found by ωB97M-V, though it may start from a minimum beside that path, and every method's highest free energy is on that same path, which needn't be the lowest by the other methods. These calculations missed their check against measurements. ωB97M-V's barriers are 13 kJ/mol (17%) off on average for molecules in water, and order 49 of 53 clearly different pairs rightly, but its differences are about as far off as the measured ones are large. Against films' etch rates it's 27 kJ/mol (30%) off for Si, Ge and their compounds, and 44 (54%) too low for metals' oxides. It orders only 24 of 35 clear pairs of films rightly, and wrongly makes nitride faster than silica in dilute HF, and Ge slower than Si in H₂O₂.", {"for": ["OH⁻", "H₃O⁺ (hydrolysis)", "water, helped by H₃PO₄"], "about": "Water's own path also runs in such a bath, so a barrier above water's doesn't mean that this etchant slows the step."}, {"for": ["H₃O⁺ (hydrolysis)"], "about": "H₃O⁺ has to stay beside the bond, and one of its own few waters attacks, so its barrier is probably higher than in a bath. "}, {"for": ["HF with H₃O⁺"], "about": "The etchant's parts start together, and the cost of bringing them together from a dilute bath is left out."}], "members": [{"member": "water", "ωB97M-V": 73.8, "PBE0-D3(BJ)": 70.2, "r²SCAN-D4": 60.4, "LC-ωPBE-D3(BJ)": 70.4, "CCSD(T)": 86.1, "ωB97M-V in C-PCM": 84.9}, {"member": "OH⁻", "ωB97M-V": 39.9, "PBE0-D3(BJ)": 41.8, "r²SCAN-D4": 34.0, "LC-ωPBE-D3(BJ)": 44.6, "CCSD(T)": 46.2, "ωB97M-V in C-PCM": 45.4}, {"member": "H₃O⁺ (hydrolysis)", "PBE0-D3(BJ)": 96.3, "r²SCAN-D4": 89.4, "LC-ωPBE-D3(BJ)": 96.2, "CCSD(T)": 105.8, "ωB97M-V in C-PCM": 108.6}, {"member": "HF", "ωB97M-V": 52.0, "PBE0-D3(BJ)": 56.0, "r²SCAN-D4": 48.7, "LC-ωPBE-D3(BJ)": 54.3, "CCSD(T)": 63.7, "ωB97M-V in C-PCM": 62.0}, {"member": "F⁻", "ωB97M-V": 75.9, "PBE0-D3(BJ)": 75.5, "r²SCAN-D4": 65.7, "LC-ωPBE-D3(BJ)": 85.3, "CCSD(T)": 76.8, "ωB97M-V in C-PCM": 75.9}, {"member": "HF₂⁻", "ωB97M-V": 58.9, "PBE0-D3(BJ)": 63.9, "r²SCAN-D4": 52.5, "LC-ωPBE-D3(BJ)": 70.1, "CCSD(T)": 66.0, "ωB97M-V in C-PCM": 61.7}, {"member": "HF with H₃O⁺", "ωB97M-V": 63.3, "PBE0-D3(BJ)": 70.6, "r²SCAN-D4": 63.9, "LC-ωPBE-D3(BJ)": 69.7, "ωB97M-V in C-PCM": 84.2}, {"member": "H₃PO₄", "ωB97M-V": 68.4, "PBE0-D3(BJ)": 62.2, "r²SCAN-D4": 57.7, "LC-ωPBE-D3(BJ)": 64.8, "ωB97M-V in C-PCM": 71.2}, {"member": "water, helped by H₃PO₄", "ωB97M-V": 61.1, "PBE0-D3(BJ)": 59.1, "r²SCAN-D4": 54.1, "LC-ωPBE-D3(BJ)": 58.4, "ωB97M-V in C-PCM": 62.9}]}, {"quantity": "the free energy of the whole reaction with the neutral reagent, between separate molecules with no explicit water at 25 °C, in kJ/mol", "methods_and_checks": ["Each cluster is a free molecule, whose name gives the bond that breaks after a dash, or as atoms 1 and 2 of its SMILES, and one step's rate isn't a film's etch rate. The functionals' values are def2-TZVPD single points by PySCF 2.15.1, in SMD water unless another continuum is named, on B3LYP-D4's structures, which a learned potential proposed, and with B3LYP-D4's vibrations. Any CCSD(T) is Psi4 1.11's DLPNO, with MP2's correction to the basis limit and ωB97M-V's solvation. The separate reactants are the cluster alone, and the etchant with its waters, each at 1 mol/L but for water, which is pure.", "Against eight measured equilibria, ωB97M-V's net reactions are 28 kJ/mol (109%) too favourable for the four in which HF replaces a borate's OH, and 6 (47%) off on average for the rest.", {"for": ["HF"], "about": "Against the NBS tables (Wagman et al., J. Phys. Chem. Ref. Data 11, Suppl. 2, 1982), ωB97M-V in SMD hydrates a lone HF 14 kJ/mol (43%) too weakly, and a water 4 kJ/mol (16%) too strongly, which by itself makes the side with HF too high."}], "members": [{"member": "water", "ωB97M-V": 4.1, "PBE0-D3(BJ)": 4.6, "r²SCAN-D4": 3.5, "LC-ωPBE-D3(BJ)": 5.9, "CCSD(T)": 6.8, "ωB97M-V in C-PCM": 4.7}, {"member": "HF", "ωB97M-V": -22.4, "PBE0-D3(BJ)": -21.0, "r²SCAN-D4": -25.9, "LC-ωPBE-D3(BJ)": -18.9, "CCSD(T)": -21.4, "ωB97M-V in C-PCM": -18.6}, {"member": "H₃PO₄", "ωB97M-V": 17.7, "PBE0-D3(BJ)": 17.2, "r²SCAN-D4": 17.8, "LC-ωPBE-D3(BJ)": 17.3, "CCSD(T)": 18.1, "ωB97M-V in C-PCM": 19.8}], "agreement": {"margin": 4.0, "all methods": {"on_each_member's_sign": {"agree": 2, "disagree": 0, "too_close_to_tell": 1}, "on_each_pair's_order": {"agree": 3, "disagree": 0}}, "PBE0-D3(BJ) against ωB97M-V": {"on_each_member's_sign": {"agree": 3, "disagree": 0}, "on_each_pair's_order": {"agree": 3, "disagree": 0}, "mean_difference": 0.467, "mean_absolute_difference_as_percent_of_the_mean_size": 5.4, "mean_absolute_difference_in_changes_between_members_as_percent_of_their_mean_size": 4.7}, "r²SCAN-D4 against ωB97M-V": {"on_each_member's_sign": {"agree": 2, "disagree": 0, "too_close_to_tell": 1}, "on_each_pair's_order": {"agree": 3, "disagree": 0}, "mean_difference": -1.33, "mean_absolute_difference_as_percent_of_the_mean_size": 9.5, "mean_absolute_difference_in_changes_between_members_as_percent_of_their_mean_size": 9.0}, "LC-ωPBE-D3(BJ) against ωB97M-V": {"on_each_member's_sign": {"agree": 3, "disagree": 0}, "on_each_pair's_order": {"agree": 3, "disagree": 0}, "mean_difference": 1.63, "mean_absolute_difference_as_percent_of_the_mean_size": 12.9, "mean_absolute_difference_in_changes_between_members_as_percent_of_their_mean_size": 9.7}, "CCSD(T) against ωB97M-V": {"on_each_member's_sign": {"agree": 3, "disagree": 0}, "on_each_pair's_order": {"agree": 3, "disagree": 0}, "mean_difference": 1.37, "mean_absolute_difference_as_percent_of_the_mean_size": 9.3, "mean_absolute_difference_in_changes_between_members_as_percent_of_their_mean_size": 5.7}, "ωB97M-V in C-PCM against ωB97M-V": {"on_each_member's_sign": {"agree": 3, "disagree": 0}, "on_each_pair's_order": {"agree": 3, "disagree": 0}, "mean_difference": 2.17, "mean_absolute_difference_as_percent_of_the_mean_size": 14.7, "mean_absolute_difference_in_changes_between_members_as_percent_of_their_mean_size": 8.0}}}]}